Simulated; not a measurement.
{"material": "monolayer α-In₂Se₃ (octahedral In down) on graphite", "family": "contacts to monolayer semiconductors", "design": {"channel": "octa-down-In2Se3", "contact": "graphite", "face": null}, "system": "monolayer α-In₂Se₃ (octahedral In down) on graphite", "channel": "α-In₂Se₃ (octahedral In down)", "contact": "graphite", "contact_structure": "Bernal", "contact_face": "(0001)", "method": "One unstrained sheet on a slab of the contact, relaxed in r²SCAN+rVV10 by our DFT code, with 0.1 eV of Gaussian smearing, from a structure that the learned potential PET-MAD had chosen and relaxed. The free sheet's HSE06 band edges, with spin–orbit shifts from r²SCAN in VASP, are placed by the electrostatic potential at the sheet's innermost atoms. The values are the cells' weighted mean.", "check_against_measurements": {"summary": "Against published spectra of 18 monolayers on clean conductors (such as those of Bruix et al.), hole barriers were 0.20 eV off (root mean square, and 0.64 at worst), and the change from one channel to another 0.13 eV off, while three monolayer transistors' electron barriers (Xing et al. and Liu et al.) were 0.16 to 0.63 eV under the calculated ones. The change from one contact to another is much less sure: in those spectra it was 0.23 eV off, no better than predicting no change (0.20), and in devices, mostly of thicker flakes that were calculated as one sheet, it was 0.34 eV off against 0.42, a gain that rests on one laboratory's series, with only 5 of 14 large calculated changes measured at half their size or more. One more measured contact gave no result, as its relaxation didn't settle. A later comparison, with one spectrum each of MoSSe, WSSe, PtTe₂, phosphorene, arsenene and PbI₂ (such as that of Sakano et al.), was worse: their hole barriers were 0.38 eV off (0.73 for phosphorene), and a change of channel 0.41 eV, against 0.73 for predicting none. Beyond those, only the dichalcogenides of Mo and W, PtSe₂, InSe and GaSe were compared. The other properties, the metallic compounds and most of the other contacts weren't.", "properties": {"electron barrier": {"bar": "missed, with an error of 0.23 eV in a change of contact in spectra, against 0.20 for predicting no change, though it met the bar in devices and, over all the spectra, for a change of channel", "least_change_taken_as_resolved": "0.45 eV"}, "hole barrier": {"bar": "missed, with an error of 0.23 eV in a change of contact in spectra, against 0.20 for predicting no change, though it met the bar in devices and, over all the spectra, for a change of channel", "least_change_taken_as_resolved": "0.45 eV"}}, "failed": {"a barrier's change between two contacts, against spectra": "an error in a change of 0.23 eV, against a bar of 0.40 and 0.20 for predicting no change, though it beat that against devices"}}, "limits": "This is an ideal, clean and static contact to an undoped sheet, unlike a metal that is evaporated straight onto one. The free sheet's edges are moved rigidly, which leaves out the contact's screening of the gap and the mixing of their states. Barriers read from transistors can be far lower. Only pure Fe, Co and Ni have spin, and no charge density wave is looked for. The sheet can shift one thin slab's work function by up to about 0.3 eV.", "notes": ["its edges are moved with the potential at its middle, so once carriers enter a band that lies on one side, the barriers can be off by about 0.3 eV"], "definitions": "The electron barrier is the sheet's conduction edge less the Fermi level, and the hole barrier the Fermi level less its valence edge. The spacing is between the two facing planes of atoms. The work of separation parts the two without letting either relax.", "free_sheet": {"structure": "α", "lattice_A": [4.028, 4.028], "ionisation_energy_eV": 6.893, "electron_affinity_eV": 5.355}, "values": {"electron_barrier_eV": -0.1, "hole_barrier_eV": 1.637, "work_function_of_slab_underside_eV": 4.314, "vacuum_level_change_on_adding_sheet_eV": -0.338, "rigid_work_of_separation_J_per_m2": 0.304, "spacing_between_outer_planes_A": 3.458}, "cells": [{"contact_thickness": "3 layers", "contact_strains": [-0.0042, -0.0042], "area_A2": 98.35, "weight": 1, "values": {"electron_barrier_eV": -0.1, "hole_barrier_eV": 1.637, "work_function_of_slab_underside_eV": 4.314, "vacuum_level_change_on_adding_sheet_eV": -0.338, "rigid_work_of_separation_J_per_m2": 0.304, "spacing_between_outer_planes_A": 3.458}, "largest_force_eV_per_A": 0.017, "structure_from_learned_potential": {"cell_A": [[-2.014, 10.465, 0.0], [-8.056, -6.976, 0.0], [0.0, 0.0, 31.541]], "symbols": ["Se", "In", "Se", "In", "Se", "Se", "In", "Se", "In", "Se", "Se", "In", "Se", "In", "Se", "Se", "In", "Se", "In", "Se", "Se", "In", "Se", "In", "Se", "Se", "In", "Se", "In", "Se", "Se", "In", "Se", "In", "Se", "C", "C", "C", "C", "C", "C", "C", "C", "C", "C", "C", "C", "C", "C", "C", "C", "C", "C", "C", "C", "C", "C", "C", "C", "C", "C", "C", "C", "C", "C", "C", "C", "C", "C", "C", "C", "C", "C", "C", "C", "C", "C", "C", "C", "C", "C", "C", "C", "C", "C", "C", "C", "C", "C", "C", "C", "C", "C", "C", "C", "C", "C", "C", "C", "C", "C", "C", "C", "C", "C", "C", "C", "C", "C", "C", "C", "C", "C", "C", "C", "C", "C", "C", "C", "C", "C", "C", "C", "C", "C", "C", "C", "C", "C", "C", "C", "C", "C", "C", "C", "C", "C", "C", "C", "C", "C", "C", "C", "C", "C", "C", "C", "C", "C"], "positions_A": [[-6.82, -3.808, 24.539], [-6.823, -1.484, 23.3], [-6.819, -1.455, 20.788], [-4.806, -2.614, 19.114], [-6.818, -3.776, 17.798], [-8.833, -0.32, 24.541], [-8.836, 2.004, 23.302], [-8.835, 2.037, 20.789], [-6.828, 0.876, 19.118], [-8.84, -0.29, 17.806], [-4.808, -0.319, 24.537], [-4.807, 2.006, 23.303], [-4.81, 2.035, 20.791], [-2.797, 0.878, 19.125], [-4.81, -0.285, 17.814], [-6.821, 3.17, 24.537], [-6.821, 5.494, 23.301], [-6.824, 5.524, 20.788], [-4.813, 4.362, 19.122], [-6.83, 3.199, 17.804], [-0.779, -0.319, 24.537], [-0.78, 2.006, 23.302], [-0.778, 2.035, 20.789], [1.23, 0.878, 19.114], [-0.788, -0.285, 17.809], [-2.792, 3.17, 24.54], [-2.793, 5.495, 23.303], [-2.792, 5.523, 20.791], [-0.776, 4.362, 19.117], [-2.796, 3.203, 17.815], [-4.807, 6.658, 24.539], [-4.809, 8.982, 23.302], [-4.806, 9.011, 20.79], [-2.793, 7.852, 19.121], [-4.804, 6.685, 17.809], [-7.477, -4.609, 14.231], [-5.145, -3.875, 14.235], [-6.947, -2.222, 14.237], [-8.748, -0.57, 14.226], [-4.615, -1.489, 14.226], [-6.417, 0.164, 14.231], [-8.218, 1.817, 14.236], [-2.283, -0.754, 14.228], [-4.084, 0.899, 14.225], [-5.886, 2.55, 14.232], [-7.688, 4.204, 14.238], [0.05, -0.019, 14.227], [-1.752, 1.632, 14.228], [-3.555, 3.286, 14.224], [-5.356, 4.938, 14.232], [-1.223, 4.02, 14.227], [-3.024, 5.672, 14.234], [-4.826, 7.325, 14.225], [-2.494, 8.058, 14.228], [-0.375, 1.326, 14.228], [-6.099, -4.915, 14.236], [-7.901, -3.262, 14.231], [-1.647, 5.365, 14.229], [-5.569, -2.529, 14.235], [-7.37, -0.876, 14.232], [-9.172, 0.777, 14.228], [-3.237, -1.794, 14.226], [-5.039, -0.142, 14.222], [-6.84, 1.51, 14.237], [-8.642, 3.163, 14.235], [-2.919, 9.404, 14.224], [-2.707, 0.592, 14.229], [-4.508, 2.244, 14.226], [-6.31, 3.898, 14.232], [-2.176, 2.979, 14.223], [-3.979, 4.632, 14.232], [-5.781, 6.284, 14.229], [-3.448, 7.018, 14.231], [-7.526, -4.59, 10.679], [-5.194, -3.855, 10.679], [-6.996, -2.203, 10.679], [-8.798, -0.551, 10.679], [-4.664, -1.469, 10.679], [-6.466, 0.184, 10.679], [-8.268, 1.836, 10.679], [-2.332, -0.734, 10.679], [-4.134, 0.918, 10.679], [-5.936, 2.57, 10.679], [-7.738, 4.223, 10.679], [0.0, 0.0, 10.679], [-1.802, 1.652, 10.679], [-3.604, 3.305, 10.679], [-5.406, 4.957, 10.679], [-1.272, 4.039, 10.679], [-3.074, 5.691, 10.679], [-4.876, 7.344, 10.679], [-2.544, 8.078, 10.679], [-0.848, 2.693, 10.679], [-6.572, -3.549, 10.679], [-8.374, -1.897, 10.679], [-2.12, 6.732, 10.679], [-6.042, -1.163, 10.679], [-7.844, 0.49, 10.679], [-9.646, 2.142, 10.679], [-3.71, -0.428, 10.679], [-5.512, 1.224, 10.679], [-7.314, 2.876, 10.679], [-7.102, -5.936, 10.679], [-1.378, 0.306, 10.679], [-3.18, 1.958, 10.679], [-4.982, 3.611, 10.679], [-6.784, 5.263, 10.679], [-2.65, 4.345, 10.679], [-4.452, 5.997, 10.679], [-4.24, -2.815, 10.679], [-3.922, 8.384, 10.679], [-7.526, -4.59, 7.0], [-5.194, -3.855, 7.0], [-6.996, -2.203, 7.0], [-8.798, -0.551, 7.0], [-4.664, -1.469, 7.0], [-6.466, 0.184, 7.0], [-8.268, 1.836, 7.0], [-2.332, -0.734, 7.0], [-4.134, 0.918, 7.0], [-5.936, 2.57, 7.0], [-7.738, 4.223, 7.0], [0.0, 0.0, 7.0], [-1.802, 1.652, 7.0], [-3.604, 3.305, 7.0], [-5.406, 4.957, 7.0], [-1.272, 4.039, 7.0], [-3.074, 5.691, 7.0], [-4.876, 7.344, 7.0], [-2.544, 8.078, 7.0], [-0.424, 1.346, 7.0], [-6.148, -4.896, 7.0], [-7.95, -3.243, 7.0], [-1.696, 5.385, 7.0], [-5.618, -2.509, 7.0], [-7.42, -0.857, 7.0], [-9.222, 0.796, 7.0], [-3.286, -1.775, 7.0], [-5.088, -0.122, 7.0], [-6.89, 1.53, 7.0], [-8.692, 3.182, 7.0], [-2.968, 9.424, 7.0], [-2.756, 0.612, 7.0], [-4.558, 2.264, 7.0], [-6.36, 3.917, 7.0], [-2.226, 2.999, 7.0], [-4.028, 4.651, 7.0], [-5.83, 6.303, 7.0], [-3.498, 7.038, 7.0]]}, "structure_after_dft": {"cell_A": [[-2.014, 10.465, 0.0], [-8.056, -6.976, 0.0], [0.0, 0.0, 31.541]], "symbols": ["Se", "In", "Se", "In", "Se", "Se", "In", "Se", "In", "Se", "Se", "In", "Se", "In", "Se", "Se", "In", "Se", "In", "Se", "Se", "In", "Se", "In", "Se", "Se", "In", "Se", "In", "Se", "Se", "In", "Se", "In", "Se", "C", "C", "C", "C", "C", "C", "C", "C", "C", "C", "C", "C", "C", "C", "C", "C", "C", "C", "C", "C", "C", "C", "C", "C", "C", "C", "C", "C", "C", "C", "C", "C", "C", "C", "C", "C", "C", "C", "C", "C", "C", "C", "C", "C", "C", "C", "C", "C", "C", "C", "C", "C", "C", "C", "C", "C", "C", "C", "C", "C", "C", "C", "C", "C", "C", "C", "C", "C", "C", "C", "C", "C", "C", "C", "C", "C", "C", "C", "C", "C", "C", "C", "C", "C", "C", "C", "C", "C", "C", "C", "C", "C", "C", "C", "C", "C", "C", "C", "C", "C", "C", "C", "C", "C", "C", "C", "C", "C", "C", "C", "C", "C", "C", "C"], "positions_A": [[-6.819, -3.784, 24.261], [-6.82, -1.458, 23.031], [-6.819, -1.463, 20.516], [-4.804, -2.626, 18.844], [-6.82, -3.784, 17.522], [-8.834, -0.296, 24.263], [-8.834, 2.029, 23.03], [-8.834, 2.028, 20.515], [-6.82, 0.861, 18.85], [-8.836, -0.299, 17.527], [-4.806, -0.296, 24.262], [-4.806, 2.03, 23.031], [-4.806, 2.027, 20.516], [-2.792, 0.865, 18.848], [-4.805, -0.3, 17.526], [-6.82, 3.192, 24.262], [-6.82, 5.517, 23.029], [-6.82, 5.514, 20.513], [-4.807, 4.35, 18.846], [-6.82, 3.183, 17.524], [-0.778, -0.296, 24.262], [-0.778, 2.03, 23.03], [-0.777, 2.027, 20.514], [1.236, 0.864, 18.841], [-0.78, -0.298, 17.524], [-2.791, 3.192, 24.263], [-2.792, 5.518, 23.031], [-2.793, 5.515, 20.516], [-0.778, 4.352, 18.848], [-2.792, 3.19, 17.525], [-4.807, 6.68, 24.262], [-4.806, 9.005, 23.031], [-4.807, 9.003, 20.515], [-2.793, 7.841, 18.849], [-4.804, 6.674, 17.523], [-7.485, -4.608, 14.064], [-5.153, -3.874, 14.067], [-6.955, -2.221, 14.069], [-8.757, -0.569, 14.062], [-4.623, -1.487, 14.065], [-6.425, 0.165, 14.066], [-8.227, 1.817, 14.071], [-2.291, -0.753, 14.07], [-4.093, 0.9, 14.067], [-5.895, 2.552, 14.066], [-7.697, 4.204, 14.063], [0.041, -0.018, 14.063], [-1.761, 1.634, 14.07], [-3.563, 3.286, 14.064], [-5.365, 4.939, 14.067], [-1.231, 4.02, 14.067], [-3.033, 5.673, 14.074], [-4.835, 7.325, 14.064], [-2.503, 8.06, 14.068], [-0.383, 1.328, 14.066], [-6.107, -4.914, 14.064], [-7.909, -3.262, 14.067], [-1.655, 5.367, 14.068], [-5.577, -2.527, 14.07], [-7.379, -0.875, 14.066], [-9.181, 0.777, 14.066], [-3.245, -1.793, 14.068], [-5.047, -0.141, 14.062], [-6.849, 1.512, 14.07], [-8.651, 3.164, 14.068], [-2.927, 9.406, 14.065], [-2.715, 0.594, 14.074], [-4.517, 2.246, 14.067], [-6.319, 3.898, 14.064], [-2.185, 2.98, 14.063], [-3.987, 4.632, 14.071], [-5.789, 6.285, 14.065], [-3.457, 7.019, 14.07], [-7.526, -4.59, 10.728], [-5.194, -3.855, 10.728], [-6.996, -2.203, 10.728], [-8.798, -0.551, 10.728], [-4.664, -1.469, 10.728], [-6.466, 0.184, 10.728], [-8.268, 1.836, 10.728], [-2.332, -0.734, 10.728], [-4.134, 0.918, 10.728], [-5.936, 2.57, 10.728], [-7.738, 4.223, 10.728], [0.0, 0.0, 10.728], [-1.802, 1.652, 10.728], [-3.604, 3.305, 10.728], [-5.406, 4.957, 10.728], [-1.272, 4.039, 10.728], [-3.074, 5.691, 10.728], [-4.876, 7.344, 10.728], [-2.544, 8.078, 10.728], [-0.848, 2.693, 10.728], [-6.572, -3.549, 10.728], [-8.374, -1.897, 10.728], [-2.12, 6.732, 10.728], [-6.042, -1.163, 10.728], [-7.844, 0.49, 10.728], [-9.646, 2.142, 10.728], [-3.71, -0.428, 10.728], [-5.512, 1.224, 10.728], [-7.314, 2.876, 10.728], [-7.102, -5.936, 10.728], [-1.378, 0.306, 10.728], [-3.18, 1.958, 10.728], [-4.982, 3.611, 10.728], [-6.784, 5.263, 10.728], [-2.65, 4.345, 10.728], [-4.452, 5.997, 10.728], [-4.24, -2.815, 10.728], [-3.922, 8.384, 10.728], [-7.526, -4.59, 7.382], [-5.194, -3.855, 7.382], [-6.996, -2.203, 7.382], [-8.798, -0.551, 7.382], [-4.664, -1.469, 7.382], [-6.466, 0.184, 7.382], [-8.268, 1.836, 7.382], [-2.332, -0.734, 7.382], [-4.134, 0.918, 7.382], [-5.936, 2.57, 7.382], [-7.738, 4.223, 7.382], [0.0, 0.0, 7.382], [-1.802, 1.652, 7.382], [-3.604, 3.305, 7.382], [-5.406, 4.957, 7.382], [-1.272, 4.039, 7.382], [-3.074, 5.691, 7.382], [-4.876, 7.344, 7.382], [-2.544, 8.078, 7.382], [-0.424, 1.346, 7.382], [-6.148, -4.896, 7.382], [-7.95, -3.243, 7.382], [-1.696, 5.385, 7.382], [-5.618, -2.509, 7.382], [-7.42, -0.857, 7.382], [-9.222, 0.796, 7.382], [-3.286, -1.775, 7.382], [-5.088, -0.122, 7.382], [-6.89, 1.53, 7.382], [-8.692, 3.182, 7.382], [-2.968, 9.424, 7.382], [-2.756, 0.612, 7.382], [-4.558, 2.264, 7.382], [-6.36, 3.917, 7.382], [-2.226, 2.999, 7.382], [-4.028, 4.651, 7.382], [-5.83, 6.303, 7.382], [-3.498, 7.038, 7.382]]}}], "notes_on_the_results": {"notes": ["the sheet is polar, so its ionisation energy and affinity are those of the side that faces the contact; on the free sheet's far side the vacuum level differs from that side's by −1.36 eV, in r²SCAN", "in the slab's own method the sheet's conduction edge lies at −0.23 eV from the Fermi level, so with 0.1 eV of smearing electrons enter that band and hold the Fermi level there; the electron barrier uses HSE06's edge with its spin–orbit shift, which lies at +0.13 eV from that one"]}, "run_times": ["starting structure from the learned potential PET-MAD (149 atoms): 85 s on 16 vCPUs (AMD EPYC).", "r²SCAN+rVV10 relaxation in our DFT code (149 atoms): 1,117 s on 60 vCPUs (Intel Xeon).", "r²SCAN+rVV10 single point in our DFT code (149 atoms): 142 s on 60 vCPUs (AMD EPYC).", "r²SCAN+rVV10 single points on the whole and its two parts in our DFT code (149 atoms): 166 s on 60 vCPUs (AMD EPYC)."]}